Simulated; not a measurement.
{"formula": "Y2Pd4Ga3Al", "space_group": "P-4m2", "property": "electric field gradients and quadrupole couplings", "method": {"name": "r²SCAN", "program": "our DFT code", "known_error": "In our tests on 74 crystals, 83 quadrupole couplings of various elements lay typically 10% from the measured ones, and within 25% four times in five, though small ones can be far off."}, "notes": ["The gradients are for atoms at rest. Vzz is the tensor's principal value of largest size. A coupling is the size of eQVzz/h, for the isotope's tabulated quadrupole moment Q (Stone, IAEA, INDC(NDS)-0833, 2021). A site's number counts its element's sites in the structure's order."], "caution": "Some of these results are doubtful; see the notes after them.", "values": {"sites": {"Y": {"Vzz_1e21_V_per_m2": 3.66, "asymmetry": 0.27}, "Pd1": {"Vzz_1e21_V_per_m2": 0.71, "asymmetry": 0.0, "isotope": "105Pd", "quadrupole_coupling_size_MHz": 11.4, "highest_NQR_line_MHz": 3.41}, "Pd2": {"Vzz_1e21_V_per_m2": 0.72, "asymmetry": 0.0, "isotope": "105Pd", "quadrupole_coupling_size_MHz": 11.4, "highest_NQR_line_MHz": 3.42}, "Pd3": {"Vzz_1e21_V_per_m2": 1.53, "asymmetry": 0.25, "isotope": "105Pd", "quadrupole_coupling_size_MHz": 24.4, "highest_NQR_line_MHz": 7.24}, "Ga1": {"Vzz_1e21_V_per_m2": -2.99, "asymmetry": 0.0, "isotope": "69Ga", "quadrupole_coupling_size_MHz": 12.4, "highest_NQR_line_MHz": 6.19}, "Ga2": {"Vzz_1e21_V_per_m2": -4.49, "asymmetry": 0.02, "isotope": "69Ga", "quadrupole_coupling_size_MHz": 18.6, "highest_NQR_line_MHz": 9.28}, "Al": {"Vzz_1e21_V_per_m2": -1.53, "asymmetry": 0.0, "Vzz_axis": "along c", "isotope": "27Al", "quadrupole_coupling_size_MHz": 5.42, "highest_NQR_line_MHz": 1.63}}}, "structure": {"cell": {"a": 4.085, "c": 10.925}, "sites": [["Y", "2g", 0, 0.5, 0.2541], ["Pd", "1a", 0, 0, 0], ["Pd", "1b", 0.5, 0.5, 0], ["Pd", "2g", 0, 0.5, 0.639], ["Ga", "1c", 0.5, 0.5, 0.5], ["Ga", "2g", 0, 0.5, 0.8654], ["Al", "1d", 0, 0, 0.5]], "relaxed_in": "r²SCAN", "starting_structure": "a calculated one from the Alexandria database"}, "ground_state": {"method": "r²SCAN", "program": "our DFT code", "energy_above_hull_meV_per_atom": 39, "magnetic_order": "none"}, "notes_on_the_results": {"notes": ["By Löwdin's projections, Al's p orbital along the axis of Vzz holds 0.87 electrons, and the two across it 0.69 each on average. These counts move charge from anions to cations, so they compare only between sites with like neighbours, and to about 0.03 electron. In our tests an imbalance of under 0.2 electron followed the gradient poorly.", "The gradient at Pd1, Pd2 and Pd3 is what is left of large parts that cancel. In our repeats of gradients over 0.3 × 10²¹ V/m² that passed our other checks, our DFT code's and VASP's sizes differed by over a quarter at 3 of 36 sites of Pd and 12 of 55 of Pt.", "At Y, Pd1, Pd2, Pd3, Ga1 and Ga2, a coarser mesh of k-points may change the gradient by up to a quarter, or by 0.04 × 10²¹ V/m² where it is small."]}, "run_times": {"this_property": ["Our DFT code, r²SCAN single point with electric field gradients (10 atoms, 2,250 k-points): 27 s on 16 vCPUs (AMD EPYC).", "Our DFT code, r²SCAN single point with electric field gradients (10 atoms, 968 k-points): 50 s on 4 vCPUs (AMD EPYC).", "Our DFT code, r²SCAN single point (10 atoms, 486 k-points): 46 s on 4 vCPUs (AMD EPYC).", "Together these used 14 vCPU-minutes."]}}